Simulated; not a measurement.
{"material": "Al0.75Sc0.25N with In on 2.08% of the cation sites, stress-free", "wanted": "its permittivity, stiffness and piezoelectric constants", "series": ["Al0.75Sc0.25N with 1 X on cation sites, in a cell of 48 formula units, stress-free: the element X changes", "Wurtzites with 1 In on cation sites, in a cell of 48 formula units, stress-free: the host changes", "Al0.75Sc0.25N with n In on cation sites, in a cell of 48 formula units, stress-free: the number n changes"], "method": "Plane-wave PAW DFT in our DFT code, at 0 K, in a neutral periodic cell of 48 formula units, Al35Sc12InN48, with a smooth cutoff centred at 570 eV (510 in HSE06). Structures were searched with the learned potential PET-MAD, and relaxed on the forces of r²SCAN+rVV10. The cations are in one fixed quasi-random arrangement. The cell's a and c are relaxed, and it keeps its hexagonal shape. Values in r²SCAN, PBEsol, LDA and HSE06 are each relaxed again in that functional, on its own lattice. Gaps are between the last filled and the first empty level on four k-points that include Γ, after a search for lower electronic states. Optical permittivities and Born charges are by perturbation theory, on k-points that our DFT code refines. The ions' harmonic response, the stiffness and the Berry phases are by finite differences on the k-point (¼, ¼, ¼), and in HSE06 on those four points.", "definitions": "Permittivities are relative and at fixed strain, stiffnesses are at fixed field, and piezoelectric constants are the proper ones. All are those of one domain, with no part from moving walls, hopping defects or a change of phase. Axis 3 is c, from a cation to the anion that it bonds along c, and the tensors are averaged about it. d33f = e33/C33 and e31f = e31 − e33·C13/C33 are a clamped film's, kt² = e33²/(e33² + ε₀·ε33·C33), and the sound speed is the longitudinal one at open circuit. The effective polar frequency is that at which one vibration with all the Born charges' strength would give the ions' part of the permittivity. The shifts are means along axis 3, for a field or a strain along it, and linearity is tested only there. Coordinations are Hoppe's effective ones.", "known_errors": ["Mean errors of r²SCAN+rVV10 against measurements at room temperature, with marks that were set beforehand: undoped wurtzites' stiffness, 5% on 15 values (mark 10%); undoped wurtzites' piezoelectric constants, 17% on 6 values (mark 20%); undoped wurtzites' static permittivity, 8% on 5 values (mark 15%); AlScN's stiffness, 5% on 14 values (mark 10%) and 8% on 6 changes with doping (mark 50%); AlScN's piezoelectric constants e, 10% on 11 values (mark 20%) and 22% on 2 changes with doping (mark 50%); AlScN's piezoelectric constants d, 13% on 7 values (mark 30%); d33 in wurtzite alloys other than AlScN, 57% on 4 values (mark 30%), which misses; their gain in d33, 37% on 6 changes with doping (mark 50%); AlN alloys' coupling, 36% on 7 values (mark 30%) and 65% on 2 changes with doping (mark 50%), which misses; AlN alloys' sound speed, 6% on 5 values (mark 7%) and 20% on 3 changes with doping (mark 50%); AlN alloys' static permittivity, 19% on 8 values (mark 20%); wurtzites' optical permittivity, 12% on 11 values (mark 10%) and 37% on 5 changes with doping (mark 50%), which misses.", "For AlN and its alloys alone, the sizes were off by these amounts: static permittivity −35 to +15% (9 values); constants e −13 to +24% (14 values); constants d −22 to +28% (9 values); coupling −4 to +94% (7 values); stiffness −16 to +14% (19 values); optical permittivity −6 to −3% (3 values).", "Most alloys' measured values are films' or resonators', and laboratories differ by up to about half, so that error may not all be the method's. Strained films, GaN's piezoelectric constants and hosts other than AlN, GaN and ZnO weren't checked against measurements.", "Against denser k-meshes, in three alloys, the semilocal permittivities, stiffnesses and e33 moved by 0.2% at most, and the shears' e by under 2%.", "In 8 polar cells VASP, along our DFT code's patterns of shifts, differed on average by 12.6% in the ions' part of ε33, 1.2% in e33 and 0.3% in C33.", "In 12 nitride alloys, the standard deviation between two or three quasi-random arrangements was 0 to 8% in e33, 1 to 12% in d33f and 0 to 5% in ε33."], "phases": {"wurtzite": {"static_permittivity_33": {"r²SCAN+rVV10": 11.94, "r²SCAN": 11.96, "PBEsol": 12.75, "LDA": 12.51, "HSE06": 11.82}, "static_permittivity_11": {"r²SCAN+rVV10": 9.12, "r²SCAN": 9.16, "PBEsol": 9.67, "LDA": 9.48, "HSE06": 8.96}, "optical_permittivity_33": {"r²SCAN+rVV10": 5.05, "r²SCAN": 5.03, "PBEsol": 5.53, "LDA": 5.46, "HSE06": 4.84}, "optical_permittivity_11": {"r²SCAN+rVV10": 4.84, "r²SCAN": 4.82, "PBEsol": 5.25, "LDA": 5.19, "HSE06": 4.64}, "e33_C_per_m2": {"r²SCAN+rVV10": 2.16, "r²SCAN": 2.09, "PBEsol": 2.27, "LDA": 2.38, "HSE06": 2.18}, "e31_C_per_m2": {"r²SCAN+rVV10": -0.71, "r²SCAN": -0.68, "PBEsol": -0.73, "LDA": -0.76, "HSE06": -0.7}, "e15_C_per_m2": {"r²SCAN+rVV10": -0.28, "r²SCAN": -0.27, "PBEsol": -0.29, "LDA": -0.31, "HSE06": -0.28}, "d33_pm_per_V": {"r²SCAN+rVV10": 13.9, "r²SCAN": 13.1, "PBEsol": 16.9, "LDA": 17.7, "HSE06": 14.1}, "d31_pm_per_V": {"r²SCAN+rVV10": -5.3, "r²SCAN": -4.9, "PBEsol": -6.4, "LDA": -6.6, "HSE06": -5.3}, "d15_pm_per_V": {"r²SCAN+rVV10": -2.8, "r²SCAN": -2.6, "PBEsol": -3.1, "LDA": -3.1, "HSE06": -2.6}, "d33f_pm_per_V": {"r²SCAN+rVV10": 8.57, "r²SCAN": 8.22, "PBEsol": 9.89, "LDA": 10.1, "HSE06": 8.69}, "e31f_C_per_m2": {"r²SCAN+rVV10": -1.81, "r²SCAN": -1.71, "PBEsol": -1.98, "LDA": -2.13, "HSE06": -1.81}, "thickness_coupling_kt2_percent": {"r²SCAN+rVV10": 14.9, "r²SCAN": 13.9, "PBEsol": 16.6, "LDA": 17.8, "HSE06": 15.3}, "C33_GPa": {"r²SCAN+rVV10": 252, "r²SCAN": 254, "PBEsol": 229, "LDA": 236, "HSE06": 251}, "C11_GPa": {"r²SCAN+rVV10": 328, "r²SCAN": 327, "PBEsol": 308, "LDA": 323, "HSE06": 330}, "C12_GPa": {"r²SCAN+rVV10": 147, "r²SCAN": 143, "PBEsol": 143, "LDA": 153, "HSE06": 146}, "C13_GPa": {"r²SCAN+rVV10": 129, "r²SCAN": 126, "PBEsol": 127, "LDA": 135, "HSE06": 128}, "C44_GPa": {"r²SCAN+rVV10": 103, "r²SCAN": 103, "PBEsol": 96, "LDA": 100, "HSE06": 105}, "sound_speed_along_c_km_per_s": {"r²SCAN+rVV10": 9.25, "r²SCAN": 9.25, "PBEsol": 8.9, "LDA": 8.99, "HSE06": 9.24}, "gap_eV": {"r²SCAN+rVV10": 3.97, "r²SCAN": 4.0, "PBEsol": 3.48, "LDA": 3.46, "HSE06": 4.86}, "lattice_constants_A": {"r²SCAN+rVV10": [3.226, 5.024], "r²SCAN": [3.229, 5.036], "PBEsol": [3.231, 5.018], "LDA": [3.207, 4.97], "HSE06": [3.227, 5.021]}, "what_explains_them_in_r²SCAN+rVV10": {"c_over_a": 1.558, "mean_u": 0.3899, "least_and_most_buckling_of_a_column_A": [0.35, 0.64], "volume_per_cation_site_A3": 22.63, "density_g_per_cm3": 3.471, "by_element": {"Al": {"coordination": 4.0, "bond_A": 1.903, "bader_charge_e": 2.49, "born_charge_11_33_e": [2.61, 2.73], "shift_against_N_pm_per_MV_per_cm": 0.24, "shift_against_N_pm_per_percent_of_strain": 0.95}, "Sc": {"coordination": 4.0, "bond_A": 2.074, "bader_charge_e": 1.88, "born_charge_11_33_e": [2.98, 3.24], "shift_against_N_pm_per_MV_per_cm": 0.43, "shift_against_N_pm_per_percent_of_strain": 2.29}, "In": {"coordination": 4.0, "bond_A": 2.116, "bader_charge_e": 1.52, "born_charge_11_33_e": [2.68, 2.76], "shift_against_N_pm_per_MV_per_cm": 0.31, "shift_against_N_pm_per_percent_of_strain": 1.55}, "N": {"coordination": 3.8, "bond_A": 1.934, "bader_charge_e": -2.32, "born_charge_11_33_e": [-2.7, -2.86]}}, "largest_shear_stress_that_the_held_shape_leaves_GPa": 0.6, "effective_polar_frequency_11_33_per_cm": [622, 518], "ions'_part_of_the_permittivity_33": {"linear": 6.88, "between fields of ±1 MV/cm": 6.87}, "with_the_ions_clamped": {"e33_C_per_m2": -0.51, "C33_GPa": 388}, "ions'_part_of_e33_C_per_m2": {"linear": 2.68, "between strains of ±0.5%": 2.68}}}}, "changes": {"from": "AlN with Sc on 25% of the cation sites, stress-free", "the wurtzite phase's static permittivity along c": {"r²SCAN+rVV10": -0.03, "r²SCAN": -0.02, "PBEsol": -0.05, "LDA": -0.07, "HSE06": -0.04, "methods_agree_on_the_sign": "too close to tell"}, "the wurtzite phase's e33, in C/m²": {"r²SCAN+rVV10": -0.09, "r²SCAN": -0.08, "PBEsol": -0.09, "LDA": -0.11, "HSE06": -0.09, "methods_agree_on_the_sign": "yes"}, "the wurtzite phase's d33 with its plane clamped, in pm/V": {"r²SCAN+rVV10": -0.49, "r²SCAN": -0.44, "PBEsol": -0.66, "LDA": -0.74, "HSE06": -0.51, "methods_agree_on_the_sign": "yes"}, "the wurtzite phase's thickness coupling kt², in %": {"r²SCAN+rVV10": -1.2, "r²SCAN": -1.1, "PBEsol": -1.4, "LDA": -1.7, "HSE06": -1.3, "methods_agree_on_the_sign": "yes"}, "the wurtzite phase's C33, in GPa": {"r²SCAN+rVV10": 4, "r²SCAN": 3, "PBEsol": 5, "LDA": 6, "HSE06": 5, "methods_agree_on_the_sign": "yes"}}, "r²SCAN+rVV10_structure_of_the_wurtzite_phase": {"cell_A": [[9.677, 0.0, 0.0], [0.0, 11.174, 0.0], [0.0, 0.0, 10.048]], "fractional_positions": {"Al": "0.9985 0.0049 0.0007; 0.1617 0.2508 0.0020; 0.9989 0.1636 0.2511; 0.1633 0.4076 0.2487; 0.9935 0.0016 0.5022; 0.1537 0.2531 0.5010; 0.9946 0.1686 0.7519; 0.1586 0.4143 0.7531; 0.9988 0.4950 0.9936; 0.1585 0.9232 0.2575; 0.9950 0.4961 0.5100; 0.1579 0.7542 0.5125; 0.9903 0.6636 0.7492; 0.1589 0.9217 0.7480; 0.3313 0.1735 0.2623; 0.5037 0.4106 0.2568; 0.5097 0.2492 0.4991; 0.3325 0.4951 0.0066; 0.5027 0.7482 0.9967; 0.5072 0.9217 0.2580; 0.5105 0.7516 0.5057; 0.5047 0.9134 0.7458; 0.8359 0.2478 0.9994; 0.6691 0.1622 0.2580; 0.6743 0.9983 0.5044; 0.8345 0.2492 0.5043; 0.6755 0.1642 0.7468; 0.8359 0.4151 0.7534; 0.6664 0.5018 0.9972; 0.8348 0.7505 0.9951; 0.8351 0.9231 0.2538; 0.6770 0.5022 0.5058; 0.8327 0.7517 0.5081; 0.6758 0.6702 0.7537; 0.8397 0.9167 0.7490", "Sc": "0.1579 0.7524 0.9843; 0.3309 0.9999 0.0071; 0.5036 0.2534 0.0020; 0.3330 0.9957 0.4835; 0.3285 0.1652 0.7359; 0.5049 0.4177 0.7401; 0.3338 0.6732 0.2432; 0.3274 0.4964 0.4852; 0.3345 0.6672 0.7420; 0.6728 0.9954 0.9934; 0.8334 0.4103 0.2449; 0.6672 0.6712 0.2431", "In": "0.0010 0.6672 0.2536", "N": "0.9993 0.0034 0.1924; 0.1644 0.2448 0.1940; 0.9959 0.1644 0.4414; 0.1442 0.4109 0.4359; 0.9973 0.0060 0.6907; 0.1464 0.2561 0.6886; 0.9988 0.1691 0.9428; 0.1664 0.4149 0.9437; 0.0125 0.4905 0.1794; 0.1694 0.7708 0.1877; 0.9977 0.6632 0.4666; 0.1453 0.9111 0.4445; 0.9980 0.4984 0.6992; 0.1489 0.7565 0.7048; 0.9827 0.6546 0.9377; 0.1550 0.9301 0.9343; 0.3330 0.0051 0.2272; 0.5023 0.2454 0.2121; 0.3300 0.1848 0.4545; 0.5192 0.4137 0.4490; 0.3330 0.9830 0.6925; 0.5158 0.2407 0.6876; 0.3231 0.1739 0.9438; 0.4996 0.4286 0.9455; 0.3332 0.4836 0.2044; 0.5005 0.7689 0.1839; 0.3321 0.6844 0.4603; 0.5204 0.9107 0.4449; 0.3172 0.4908 0.6885; 0.5187 0.7520 0.6925; 0.3419 0.6580 0.9562; 0.4981 0.9054 0.9328; 0.6681 0.0022 0.2024; 0.8325 0.2336 0.1889; 0.6726 0.1629 0.4475; 0.8343 0.4146 0.4533; 0.6726 0.9984 0.6969; 0.8342 0.2511 0.6935; 0.6794 0.1705 0.9337; 0.8314 0.4131 0.9466; 0.6545 0.4940 0.1850; 0.8332 0.7686 0.1817; 0.6719 0.6656 0.4509; 0.8349 0.9151 0.4451; 0.6850 0.5094 0.6949; 0.8342 0.7539 0.6958; 0.6694 0.6677 0.9466; 0.8507 0.9104 0.9360"}}, "run_times": ["one phase's search with PET-MAD, and its r²SCAN+rVV10 relaxations in our DFT code, 2 runs (96 atoms): 142 to 219 s each on 8 vCPUs (AMD EPYC).", "r²SCAN+rVV10 relaxations and responses to fields and strains, for 1 phase, in our DFT code (96 atoms): 57 s on one H200.", "the phases relaxed again in r²SCAN, in our DFT code, with steps from PET-MAD (96 atoms): 55 s on 8 vCPUs (AMD EPYC).", "r²SCAN relaxations and responses to fields and strains, for 1 phase, in our DFT code (96 atoms): 53 s on one H100.", "the phases relaxed again in PBEsol, in our DFT code, with steps from PET-MAD (96 atoms): 47 s on 8 vCPUs (AMD EPYC).", "PBEsol relaxations and responses to fields and strains, for 1 phase, in our DFT code (96 atoms): 43 s on one H200.", "the phases relaxed again in LDA, in our DFT code, with steps from PET-MAD (96 atoms): 46 s on 8 vCPUs (AMD EPYC).", "LDA relaxations and responses to fields and strains, for 1 phase, in our DFT code (96 atoms): 29 s on one H200.", "HSE06 relaxations and responses to fields and strains, for 1 phase, in our DFT code (96 atoms): 134 s on one H200."]}